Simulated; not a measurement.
{"formula": "Sc(TeO3)F", "space_group": "Pnna", "property": "elastic stiffness", "method": {"name": "r²SCAN, from the stresses under small strains with the atoms relaxed, at 0 K", "program": "dft", "known_error": "In our tests of r²SCAN on semiconductors and insulators without moments, the bulk modulus was typically 6% from the measured one (167 crystals), and the shear modulus 4%, mostly too high (57)."}, "notes": ["The values leave out spin–orbit coupling.", "The remaining notes are on the crystal's structure and ground state.", "The gap in r²SCAN is typically 20 to 30% too narrow, by our tests."], "caution": "Some of these results are doubtful; see the notes after them.", "values": {"bulk_modulus_GPa": null, "shear_modulus_GPa": null, "young_modulus_GPa": null, "poisson_ratio": null, "elastically_stable": null, "elastic_constants_GPa": null, "density_g_per_cm3": 4.48}, "structure": {"cell": {"a": 5.796, "b": 22.125, "c": 5.538}, "sites": [["Sc", "4c", 0.25, 0, 0.1776], ["Sc", "4d", 0.072, 0.25, 0.25], ["Te", "8e", 0.2067, 0.6076, 0.8046], ["O", "8e", 0.0455, 0.1606, 0.3508], ["O", "8e", 0.0561, 0.5505, 0.5948], ["O", "8e", 0.1367, 0.5608, 0.0749], ["F", "8e", 0.1849, 0.7315, 0.5019]], "relaxed_in": "r²SCAN", "starting_structure": "a measured one from the Crystallography Open Database"}, "ground_state": {"method": "r²SCAN", "program": "dft", "energy_above_hull_meV_per_atom": 0, "magnetic_order": "none"}, "notes_on_the_results": {"notes": ["A strain of about 1% moves atoms by up to 0.21 Å, too far for the stresses to be taken as linear in it, so there are no reliable elastic constants. The crystal is very soft along that motion, or unstable. Atoms of the site F move furthest, one of them roughly along [10−1], under the strain ε₃ = −1%, ε₆ = +1.5% (x along a and y in the plane of a and b).", "A linear fit to the stresses all the same gives, in GPa, C₁₁ = 83.4, C₁₂ = 13.5, C₁₃ = 25.0, C₂₂ = 140, C₂₃ = 48.8, C₃₃ = 123, C₄₄ = 47.1, C₅₅ = 54.5, C₆₆ = 24.8 (atoms relaxed under strains of about 1%, x along a and y in the plane of a and b). Hill's mean of those gives a bulk modulus of 55.4 GPa and a shear modulus of 40.6 GPa. These numbers may be far off, and don't count as results."]}, "run_times": {"this_property": ["r²SCAN relaxation in a fixed cell for the elastic constants, 6 runs (48 atoms, 24 k-points): from 32 s (7 steps) to 53 s (6 steps) on 16 vCPUs (AMD EPYC), summing to 4.4 min."]}}